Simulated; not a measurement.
{"formula": "V5CrAl2", "space_group": "I4/mmm", "property": "plasma frequency and Fermi velocity", "method": {"name": "r²SCAN", "program": "Our DFT code and BoltzTraP2 26.3.1", "known_error": "In our tests on 28 metals, its plasma frequencies missed the measured ones by 13% in the median and were mostly too high, most of all in the magnets Fe and FeSn, at 1.7 and 2.6 times the measured."}, "notes": ["BoltzTraP2 interpolated the bands from 180 irreducible k-points. The sums over the Fermi surface are at 300 K, without spin–orbit coupling. The plasma frequency is Drude's, unscreened. All electrons are taken to have one mean free path λ, which isn't calculated. Correlations that make electrons heavier are left out.", "These are the figures of the magnetic order that is given, and can change much with that order.", "The remaining notes are on the crystal's structure and ground state.", "r²SCAN puts the magnetic metals Cr, Fe and Co too low in energy beside many of their compounds, so one that has been made can seem unstable, most of all where that element is among its competing phases.", "r²SCAN can give a metal moments that are too large, or that the real one lacks, and can choose the wrong order."], "values": {"plasma_frequency_eV": 2.63, "rms_fermi_velocity_1e5_m_per_s": 2.42, "resistivity_times_mean_free_path_1e-16_ohm_m2": 18.7, "lowest_plasma_frequency_eV": 1.6, "highest_plasma_frequency_eV": 3.01, "resistivity_times_mean_free_path_along_best_axis_1e-16_ohm_m2": 14.5, "resistivity_times_mean_free_path_along_worst_axis_1e-16_ohm_m2": 44.4}, "structure": {"cell": {"a": 4.302, "c": 11.774}, "sites": [["V", "2a", 0, 0, 0], ["V", "8g", 0, 0.5, 0.1133], ["Cr", "2b", 0, 0, 0.5], ["Al", "4e", 0, 0, 0.2501]], "relaxed_in": "r²SCAN", "starting_structure": "a calculated one from the Alexandria database"}, "ground_state": {"method": "r²SCAN", "program": "our DFT code", "energy_above_hull_meV_per_atom": 99, "magnetic_order": "antiferromagnetic"}, "repeats": [{"of": "a sum over the Fermi surface", "report": ["Fermi surface at 300 K, on the structure that our DFT code relaxed, by BoltzTraP2 on VASP's bands in r²SCAN without spin–orbit coupling.", "The plasma frequency is 3.05 eV in the ab plane and 1.59 along c, with a root mean square of 2.66. The root-mean-square velocity is 2.47 × 10⁵ m/s. On its own k-mesh and at 300 K, this sum has 0.60 states per eV and atom at the Fermi level.", "With one mean free path for all electrons, the resistivity times that path is 14.3 × 10⁻¹⁶ Ω m² in the ab plane and 44.9 along c, with a harmonic mean of 18.5.", "Each run chooses its own uniform k-mesh, which here has 5,400 points, so part of any difference from another run may be the mesh's."], "run_times": {"this_calculation": ["BoltzTraP2, band interpolation and Boltzmann transport, 3 runs (8 atoms, 18 bands): from 4 s (87 irreducible k-points) to 7 s (444 irreducible k-points) on 4 vCPUs (AMD EPYC), summing to 15 s."]}}], "notes_on_the_results": {"notes": ["The plasma frequency is 3.01 eV in the ab plane and 1.60 along c, with a root mean square of 2.63. On their own k-mesh, these sums have 0.61 states per eV and atom at the Fermi level.", "The resistivity times λ is 14.5 × 10⁻¹⁶ Ω m² in the ab plane and 44.4 along c, with a harmonic mean of 18.7."]}, "run_times": {"this_property": ["Our DFT code, r²SCAN single point with band energies, 3 runs (8 atoms, 864 k-points, spin-polarised): from 15 s (bands at 87 k-points) to 29 s (bands at 320 k-points) on 16 vCPUs (AMD EPYC), summing to 65 s.", "BoltzTraP2, band interpolation and Boltzmann transport, 2 runs (8 atoms, 18 bands): 5 s (87 irreducible k-points) and 5 s (180 irreducible k-points) on 4 vCPUs (AMD EPYC).", "Together these used 18 vCPU-minutes."]}}